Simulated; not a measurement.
{"formula": "Ba2CuMn2F14", "space_group": "C2/c", "property": "relaxed structure and formation energy", "method": {"name": "r²SCAN+U (U = 1.7 eV on Mn)", "program": "dft", "known_error": "On oxides and halides with a U in our tests, it missed measured formation enthalpies by 0.03 eV per atom and volumes by 1% on average. Its competing phases and elements may have used any of our builds. Put on one zero, their energies agreed within 0.13 meV per atom in nine of ten, but about one magnetic run in fifty ended in another state."}, "notes": ["The hull is built from a list of measured and predicted phases of these elements, in the same method. Most of those were relaxed by a learned potential and then loosely by DFT, which in a few left the potential's cell as it was.", "The energies of the metals with a U, and of O₂, F₂ and Cl₂, each have a shift that is fitted to measured formation enthalpies.", "In our tests on fluorides of Cr and Co, the method favoured the metal's higher valence by about 0.2 eV per metal atom, which bears on the energy above the hull.", "A label such as F1 counts that element's sites, in the structure's order.", "The formation energy is relative to bcc Ba, fcc Cu, Mn's fitted energy and F₂'s fitted energy.", "Our list of phases has no other structure of this formula, so none was compared.", "The relaxed crystal is itself among the listed phases, one from the Materials Project.", "r²SCAN+U can choose the wrong magnetic order, or give one to a crystal that really has none."], "caution": "Some of these results are doubtful; see the notes after them.", "structure": {"cell": {"a": 13.989, "b": 5.179, "c": 14.956, "beta": 89.29}, "sites": [["Ba", "8f", 0.1701, 0.4441, 0.1267], ["Cu", "4a", 0, 0, 0], ["Mn", "8f", 0.1304, 0.4905, 0.3783], ["F", "8f", 0.0125, 0.4429, 0.8428], ["F", "8f", 0.0609, 0.0482, 0.1055], ["F", "8f", 0.0836, 0.3182, 0.4774], ["F", "8f", 0.1409, 0.2103, 0.31], ["F", "8f", 0.1326, 0.2186, 0.9486], ["F", "8f", 0.1835, 0.3222, 0.7879], ["F", "8f", 0.2502, 0.43, 0.4205]], "relaxed_in": "r²SCAN+U (U = 1.7 eV on Mn)", "before_relaxation": {"source": "a calculated one from the Materials Project", "space_group": "C2/c", "cell": {"a": 14.172, "b": 5.373, "c": 15.11, "beta": 90.65}, "sites": [["Ba", "8f", 0.1768, 0.4301, 0.1272], ["Cu", "4a", 0, 0, 0], ["Mn", "8f", 0.1251, 0.4798, 0.3743], ["F", "8f", 0.0041, 0.4358, 0.8477], ["F", "8f", 0.0645, 0.0504, 0.1051], ["F", "8f", 0.0852, 0.2915, 0.4735], ["F", "8f", 0.1256, 0.2186, 0.2973], ["F", "8f", 0.1384, 0.2467, 0.9513], ["F", "8f", 0.1736, 0.3189, 0.7847], ["F", "8f", 0.2475, 0.4009, 0.4098]]}}, "values": {"formation_energy_eV_per_atom": -3.009, "energy_above_hull_meV_per_atom": 57, "band_gap_eV": 1.4, "gap_is_direct": true, "least_direct_gap_eV": 1.4, "density_g_per_cm3": 4.38, "volume_Å3_per_atom": 14.26, "magnetic_order": "ferrimagnetic", "kind_of_order_is_decided_in_this_method": false, "net_moment_μB_per_formula_unit": 5.0, "dimensions_of_bonding": 3, "is_polar": false, "nearest_neighbours_Å": {"Mn–F": 1.77, "Cu–F": 1.82, "Ba–F": 2.58}, "neighbours": {"Ba": "11 F at 2.58 to 3.14 Å [1 more F at 3.33 Å]", "Cu": "6 F (2 at 1.82, 2 at 2.05 and 2 at 2.30 Å, the nearest two 180° apart) [CuF₆ octahedron, uneven bonds, angles 81 to 99°]", "Mn": "6 F at 1.77 to 1.84 Å [MnF₆ octahedron, angles 85 to 95°]", "F1": "1 Mn at 1.77 Å and 1 Ba at 2.65 Å", "F2": "1 Cu at 1.82 Å and 1 Ba at 2.58 Å", "F3": "1 Mn at 1.84 Å, 1 Cu at 2.05 Å (Mn–F–Cu 136°) and 1 Ba at 2.83 Å", "F4 and F7": "1 Mn at 1.78 to 1.83 Å and 2 Ba at 2.84 to 3.14 Å", "F5": "1 Mn at 1.84 Å, 1 Cu at 2.30 Å (Mn–F–Cu 125°) and 2 Ba at 2.96 and 3.09 Å", "F6": "1 Mn at 1.82 Å and 2 Ba at 2.71 and 2.79 Å"}, "shortest_distances_of_other_pairs_Å": {"Cu–Mn": 3.61, "Ba–Mn": 3.65, "Ba–Cu": 3.83}, "lowest_mixture_of_other_formulas": [{"formula": "BaMnF6", "space_group": "R-3m", "share_of_atoms": 0.842, "formation_energy_eV_per_atom": -3.295, "structure_is_by_analogy": true}, {"formula": "CuF2", "space_group": "P2_1/c", "share_of_atoms": 0.158, "formation_energy_eV_per_atom": -1.847, "structure_is_from": "the Materials Project"}], "energy_above_that_mixture_meV_per_atom": 57}, "notes_on_the_results": {"notes": ["DFT reaches this structure both by itself and after a learned potential has taken the relaxation's first steps. No distortion of lower symmetry was looked for, except any that an order of spins or orbitals brings, so the crystal may be unstable against one.", "Through its 11 F, Ba shares a face with 1 Mn, edges with 3 Ba, 1 Cu and 3 Mn, and corners with 2 Ba, 2 Cu and 1 Mn. Through its 6 F, Cu shares edges with 2 Ba, and corners with 4 Ba and 4 Mn. Through its 6 F, Mn shares a face with 1 Ba, edges with 3 Ba, and corners with 1 Ba and 2 Cu.", "The magnetic order is undecided, since the lowest states are too close to rank with confidence.", "Occupations of the d shells' natural orbitals, out of 1 for each spin, with U = 1.7 eV on Mn: Mn, majority 0.99 × 3, 0.41, 0.40 and minority 0.30, 0.28, 0.14, 0.13 × 2.", "The band gap is direct, at the zone-boundary point k = (0.5, 0.5, 0). Both edges of the gap belong to the majority spin. Here k is in the reciprocal axes of the conventional cell.", "The crystal has moments on Cu, which has no U, and in our tests on such compounds the gap in r²SCAN+U was typically a third of HSE06's."]}, "run_times": {"relaxation_and_ground_state": ["The learned potential PET-OMat, first guess at the structure, which DFT may not use (38 atoms): 14 s on 4 vCPUs (AMD EPYC).", "r²SCAN+U single point, 5 runs (38 atoms): from 31 s (24 k-points, spin-polarised, light settings) to 2.0 min (80 k-points, spin-polarised) on 4 vCPUs, summing to 4.8 min.", "r²SCAN+U single point, 17 runs (spin-polarised): from 19 s (38 atoms, 24 k-points, light settings) to 73 s (38 atoms, 80 k-points) on 16 vCPUs, summing to 10 min.", "r²SCAN+U single point, 2 runs (spin-polarised): 4 s (38 atoms, 80 k-points) and 5 s (76 atoms, 12 k-points, light settings) on one H100 GPU.", "r²SCAN+U relaxation, 2 runs (38 atoms, 24 k-points, spin-polarised): 50 s (8 steps) and 72 s (6 steps) on 16 vCPUs.", "r²SCAN+U relaxation (38 atoms, 12 k-points, spin-polarised, 7 steps): 5 s on one H100 GPU.", "r²SCAN+U relaxation (38 atoms, 24 k-points, spin-polarised, 6 steps): 1.7 min on 4 vCPUs (Intel Xeon 6975P-C).", "r²SCAN+U single point with band energies (38 atoms, 80 k-points, bands at 36 k-points, spin-polarised): 45 s on 16 vCPUs (AMD EPYC).", "r²SCAN+U single point with band energies (38 atoms, 80 k-points, bands at 7 k-points, spin-polarised): 4 s on one H100 GPU.", "Together these used 3.9 vCPU-hours and 19 s of an H100."]}}